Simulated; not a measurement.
{"formula": "ScNiP", "space_group": "Pnma", "property": "Seebeck coefficient against doping and temperature", "of": {"carriers": "electrons"}, "method": {"name": "Boltzmann equation at a constant relaxation time, on r²SCAN's bands with spin–orbit coupling", "program": "The DFT code and BoltzTraP2 26.3.1", "known_error": "In our tests on six undoped semimetals at 300 K, it had the wrong sign in four, and missed the measured coefficients by 9 to 177 μV/K. In later tests with the DFT code on ScAs and WSi₂, whose bands overlap by over 1 eV, it had the right signs, and missed their small coefficients by up to 7 μV/K. Our only test on a doped crystal whose bands overlap by over 0.1 eV in r²SCAN was Cu₃SbSe₄, which is really a semiconductor, and there it missed measured coefficients by up to 340 μV/K."}, "notes": ["BoltzTraP2 interpolated the bands from 680 k-points that symmetry leaves distinct, and misses further points near the edges by about 2 meV.", "Each mass is that of one parabolic band with as many electrons and the same conductivity or Seebeck coefficient. Those are of the electrons alone, and count the undoped crystal's own among them.", "The values without an axis are for grains of all orientations side by side.", "While one sign of carrier conducts, the coefficient depends on how the relaxation time changes with energy, and not on its length. The second set of values has scattering in proportion to the density of states, which in doped crystals missed measurements by more, nearly always falling short, and sometimes had the wrong sign. Among undoped semimetals it had the measured sign in CoSi, NbP, NbAs, TaAs and ScAs, but on r²SCAN's bands not in Fe₂VAl.", "Doping only moves the Fermi level in the static crystal's bands, which is crude at 10²¹ per cm³. Phonon drag and polarons are left out, and whether the crystal can be so doped or so heated isn't calculated."], "caution": "Some of these results are doubtful; see the notes after them.", "values": {"net_doping_per_cm3": [1e+18, 1e+19, 1e+20, 1e+21], "seebeck_coefficient_microvolt_per_K": {"300 K": [-37, -42, -70, -64], "600 K": [-34, -37, -62, -102], "900 K": [-40, -41, -54, -108]}, "seebeck_coefficient_with_scattering_by_density_of_states_microvolt_per_K": {"300 K": [27, 29, 42, -11], "600 K": [18, 19, 25, 15], "900 K": [8, 9, 12, 19]}, "seebeck_coefficient_by_axis_microvolt_per_K": {"a": {"300 K": [-3, -7, -39, -72], "600 K": [-29, -31, -51, -111], "900 K": [-37, -39, -53, -118]}, "b": {"300 K": [-22, -26, -54, -57], "600 K": [-8, -11, -34, -89], "900 K": [-10, -11, -23, -86]}, "c": {"300 K": [-100, -104, -118, -69], "600 K": [-92, -95, -119, -116], "900 K": [-97, -98, -110, -132]}}, "conductivity_over_relaxation_time_1e18_per_ohm_m_s": {"300 K": [11, 11, 14, 39], "600 K": [16, 16, 17, 38], "900 K": [23, 23, 24, 37]}, "conductivity_over_relaxation_time_by_axis_1e18_per_ohm_m_s": {"a": {"300 K": [6.1, 6.1, 6.4, 17], "600 K": [8.3, 8.3, 8.6, 17], "900 K": [11, 11, 12, 18]}, "b": {"300 K": [19, 19, 22, 55], "600 K": [28, 28, 28, 52], "900 K": [38, 38, 38, 52]}, "c": {"300 K": [7.7, 8.1, 12, 46], "600 K": [13, 13, 15, 43], "900 K": [20, 20, 22, 41]}}, "undoped_seebeck_coefficient_microvolt_per_K": {"300 K": -36, "600 K": -34, "900 K": -40}, "undoped_seebeck_coefficient_with_scattering_by_density_of_states_microvolt_per_K": {"300 K": 27, "600 K": 18, "900 K": 8}, "undoped_seebeck_coefficient_by_axis_microvolt_per_K": {"a": {"300 K": -3, "600 K": -28, "900 K": -37}, "b": {"300 K": -21, "600 K": -8, "900 K": -10}, "c": {"300 K": -99, "600 K": -92, "900 K": -96}}, "undoped_conductivity_over_relaxation_time_1e18_per_ohm_m_s": {"300 K": 11, "600 K": 16, "900 K": 23}, "undoped_conductivity_over_relaxation_time_by_axis_1e18_per_ohm_m_s": {"a": {"300 K": 6.1, "600 K": 8.3, "900 K": 11}, "b": {"300 K": 19, "600 K": 28, "900 K": 38}, "c": {"300 K": 7.7, "600 K": 13, "900 K": 20}}, "undoped_carriers_of_each_sign_per_cm3": {"300 K": 5.7e+19, "600 K": 1.5e+20, "900 K": 3.1e+20}, "fermi_level_above_the_conduction_band_bottom_eV": {"300 K": [0.03, 0.04, 0.06, 0.17], "600 K": [0.01, 0.01, 0.03, 0.15], "900 K": [-0.01, 0.0, 0.01, 0.12]}, "conductivity_mass_in_electron_masses": {"300 K": [0.33, 0.34, 0.41, 0.73], "600 K": [0.59, 0.59, 0.62, 0.81], "900 K": [0.81, 0.81, 0.82, 0.95]}, "seebeck_mass_in_electron_masses": {"300 K": [1.3, 1.3, 1.5, 2.4], "600 K": [1.9, 2.0, 2.0, 2.3], "900 K": [2.2, 2.2, 2.2, 2.3]}, "highest_power_factor_over_relaxation_time_1e10_W_per_m_K2_s": {"300 K": 16, "600 K": 39, "900 K": 44}, "doping_at_that_power_factor_per_cm3": {"300 K": 8e+20, "600 K": 1e+21, "900 K": 1e+21}, "seebeck_coefficient_at_that_power_factor_microvolt_per_K": {"300 K": -69, "600 K": -102, "900 K": -108}, "overlap_of_these_bands_eV": 0.18}, "structure": {"cell": {"a": 6.327, "b": 3.73, "c": 7.034}, "sites": [["Sc", "4c", 0.0198, 0.25, 0.1858], ["Ni", "4c", 0.1401, 0.25, 0.5608], ["P", "4c", 0.2668, 0.25, 0.8826]], "relaxed_in": "r²SCAN", "starting_structure": "a calculated one from the Materials Project"}, "ground_state": {"method": "r²SCAN", "program": "dft", "energy_above_hull_meV_per_atom": 0, "magnetic_order": "none"}, "notes_on_the_results": {"notes": ["The undoped crystal's own electrons and holes change the coefficient by 10 μV/K or more up to 10²⁰ per cm³ at 300 K, up to 10²¹ at 600 K and up to 10²¹ at 900 K, and the second set's often at heavier doping and lower temperature too. Those values hang on the overlap, and on giving electrons and holes the same relaxation time. r²SCAN can close a real gap. HSE06 gives these bands no gap.", "The bands have an overlap of 0.18 eV, against an overlap of 0.19 eV without spin–orbit coupling. A narrow gap or an overlap can change much with the method, and these results with it.", "Within 0.3 eV of their bottom, the conduction bands have minima at a point near k = (0.25, 0, 0.27) (4 valleys), at the zone-boundary point k = (0.5, 0, 0.5) (one valley, 0.08 eV higher) and at the zone-boundary point k = (0, 0.5, 0.5) (one valley, shared by 2 bands, 0.08 eV higher). Here k is in the reciprocal axes of the conventional cell. Valleys with a barrier of under 15 meV between them count as one.", "If the real crystal has a gap, even HSE06 may leave it too narrow or closed, since the structure was relaxed without one, which can move the bonds that set it.", "The undoped values hang on the overlap, and the coefficient above all on the assumption that electrons and holes have the same relaxation time. At 300, 600 and 900 K the two sets disagree even in its sign, so the bands alone don't settle it.", "The highest power factor is sought among the dopings of 10¹⁷ to 10²¹ per cm³ that give the coefficient the carriers' own sign, and leave the Fermi level within 0.5 eV of the overlap. At 600 and 900 K it is still rising at one of those limits. At 300 K its coefficient is under 100 μV/K in size, so the carriers' own conduction of heat would leave a poor thermoelectric.", "The remaining notes are on the crystal's structure and ground state.", "The ground state's bands, in r²SCAN, touch or overlap only slightly, and that functional can close a real gap."]}, "run_times": {"this_property": ["r²SCAN+SOC single point with band energies, 4 runs (12 atoms, 320 k-points): from 33 s (bands at 52 k-points) to 61 s (bands at 253 k-points) on 16 vCPUs (AMD EPYC), summing to 3.3 min.", "BoltzTraP2, band interpolation and Boltzmann transport (12 atoms, 13 bands, 680 irreducible k-points): 20 s on 4 vCPUs (Intel Xeon).", "BoltzTraP2, band interpolation and search for valleys (12 atoms, 13 bands, 680 irreducible k-points): 15 s on 4 vCPUs (Intel Xeon).", "Together these used 55 vCPU-minutes."]}}